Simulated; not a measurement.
{"formula": "AlCrS3", "space_group": "Cmc2_1", "property": "refractive index and optical absorption", "method": {"name": "r²SCAN+rVV10 by independent particles, moved to HSE06's gap, without excitons, local fields, phonons or spin–orbit coupling", "program": "dft", "known_error": "We have no test on magnets, and in our tests on 54 other crystals with direct gaps over 1.2 eV, it missed the refractive index measured below the gap by 3% on average."}, "notes": ["In a magnet one shift for all transitions is crude, and those within an ion's own shell, which colour many such crystals, are missing. Local fields would lower the index and the absorption most for light polarised perpendicular to its layers. In our tests on four layered semiconductors, that index less the one within the layers was 0.2 to 0.6 too high, so a large birefringence may be half the real one, and a small one many times too small or of the wrong sign.", "HSE06 can open a false gap in a magnetic chalcogenide, pnictide or intermetallic compound of V, Cr, Fe, Co or Ni that is really a metal, or make a real gap far too wide: in one of our tests three times the measured one.", "The onsets share the error of HSE06's gap. In our tests on 44 magnetic insulators of 3d metals, HSE06 missed the measured gap, mostly an edge of absorption, by 0.7 eV on average, and was usually too wide.", "Coordinates of k are in the reciprocal axes of the conventional cell.", "The remaining notes are on the crystal's structure and ground state.", "Without a U, the gap in r²SCAN+rVV10 of a compound with moments on an open d shell can be several times too narrow.", "r²SCAN+rVV10 can choose the wrong magnetic order, or give one to a crystal that really has none."], "caution": "The crystal's structure or ground state is in some doubt; see the notes after the results.", "structure": {"cell": {"a": 3.596, "b": 18.402, "c": 5.832}, "sites": [["Al", "4a", 0, 0.1182, 0], ["Cr", "4a", 0, 0.3282, 0.0683], ["S", "4a", 0, 0.1111, 0.3778], ["S", "4a", 0, 0.2253, 0.8021], ["S", "4a", 0, 0.4324, 0.3334]], "relaxed_in": "r²SCAN+rVV10", "starting_structure": "a calculated one from the Alexandria database"}, "values": {"refractive_index_at_long_wavelengths": 2.56, "electronic_permittivity": 6.58, "refractive_index_at_589_nm": 2.81, "refractive_index_at_589_nm_by_polarisation": {"along a": 2.81, "along b": 2.72, "along c": 2.89}, "birefringence_at_long_wavelengths": 0.133, "birefringence_at_589_nm": 0.171, "abbe_number": null, "onset_of_direct_absorption_at_1_per_μm_eV": 2.46, "onset_above_band_gap_eV": 0.35, "onset_of_direct_absorption_at_10_per_μm_eV": 2.89, "direct_absorption_at_589_nm_per_μm": 0, "efficiency_of_an_ideal_solar_cell_0.5_μm_thick_by_direct_absorption_percent": 10.9}, "ground_state": {"method": "r²SCAN+rVV10", "program": "dft", "energy_above_hull_meV_per_atom": 13, "magnetic_order": "ferromagnetic"}, "notes_on_the_results": {"notes": ["Every transition is moved up by 0.78 eV, which makes the least direct gap 2.44 eV, as in HSE06. The band gap in HSE06 is 2.11 eV, and without phonons nothing is absorbed between the two.", "The transition across r²SCAN+rVV10's least direct gap, at a point near k = (0.33, 0.67, 0), is weak: its Kane energy 2|p|²/m is 0.21 eV, as a mean over polarisations (0.01 along a, 0.38 along b and 0.23 along c). The first transition at that point whose mean Kane energy is 1 eV or more lies 2.34 eV higher.", "Some polarisation reaches 1 per μm at 2.44 eV, and at 2.59 eV all of them do, a spread of 0.14 eV. By axis, it is first reached at 2.59 eV along a, 2.44 eV along b and 2.46 eV along c.", "Up to 9 eV, the mean ε₂, smoothed, has a peak of 7.6 at 4.6 eV.", "The mean index rises by 0.3470 from 656 to 486 nm, for an Abbe number of 5.2, which doesn't count, since the crystal absorbs at or near those wavelengths.", "Sunlight (AM1.5G) offers 12.3 mA/cm² above the band gap of 2.11 eV, of which a film 500 nm thick on a mirror, with no reflection at its front, absorbs 6.6 by direct transitions. With only the radiative loss of a perfect absorber with that gap, a film's efficiency would be 10.9%. With so indirect a gap a real film also absorbs with a phonon's help, as silicon does, and could be far more efficient.", "The remaining notes are on the crystal's structure and ground state.", "The crystal lies 13 meV per atom above another structure of this formula, one built by analogy with a form of GaCrSe₃, in space group Pnma."]}, "run_times": {"this_property": ["HSE06 single point with band energies (10 atoms, 36 k-points, bands at 8 k-points, spin-polarised): 22 s on 16 vCPUs (AMD EPYC).", "r²SCAN+rVV10 single point with independent-particle optics, 2 runs (10 atoms, 288 k-points, spin-polarised): 28 s (1 k-point for the optics, 27 empty bands) and 97 s (48 empty bands) on 16 vCPUs (AMD EPYC).", "Together these used 39 vCPU-minutes."]}}